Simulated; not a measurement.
{"formula": "NiAl", "space_group": "Pm-3m", "property": "Raman spectrum", "method": {"name": "harmonic modes at Γ, from force constants by perturbation theory in r²SCAN", "program": "The DFT code, with our own scripts for the modes and their symmetries", "known_error": "In our tests on 8 metals, half of 23 measured Raman lines were met within 2.1%, but three were 13 to 15% off."}, "notes": ["The k-points can move a metal's low modes far: in our tests a denser mesh raised one by half in one metal, and made a large imaginary one real in another."], "caution": "The crystal's structure or ground state is in some doubt; see the notes after the results.", "structure": {"cell": {"a": 2.863}, "sites": [["Ni", "1a", 0, 0, 0], ["Al", "1b", 0.5, 0.5, 0.5]], "relaxed_in": "r²SCAN", "starting_structure": "a measured one from the Crystallography Open Database"}, "values": {"lines_allowed_by_symmetry": 0, "strongest_line_cm-1": null, "strongest_line_percent_of_area": null, "strongest_line_efficiency_1e-9_per_cm_per_sr": 0, "total_efficiency_1e-9_per_cm_per_sr": 0, "lines": [], "optical_modes_by_where_symmetry_allows_them": {"infrared": "T1u"}}, "ground_state": {"method": "r²SCAN", "program": "dft", "energy_above_hull_meV_per_atom": 0, "magnetic_order": "none"}, "notes_on_the_results": {"notes": ["There is no first-order Raman line. Weaker scattering by pairs of phonons isn't calculated.", "A separate calculation of its harmonic spectrum, by frozen waves, found no imaginary mode at its own wavevectors.", "The remaining notes are on the crystal's structure and ground state.", "Learned potentials relaxed some other structures of this formula and put them higher, and DFT didn't calculate them, so one may still be lower."]}, "run_times": {"this_property": ["r²SCAN DFPT Γ-point phonons with their ground state (2 atoms, 8,788 k-points): 15 s on 16 vCPUs (AMD EPYC)."]}}